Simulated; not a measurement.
{"formula": "CuS3Br", "space_group": "Pmna", "property": "Bader charges", "method": {"name": "r²SCAN, with Bader's analysis of the density", "program": "our DFT code", "known_error": "In our tests on over 100 crystals, our DFT code's and VASP's mean charges of an element differed by 0.01 e in the median, and by about 0.3 e at most, in perchlorates, where our DFT code's match a calculation with all the electrons."}, "notes": ["Sites are numbered by element in the order of the structure's list, and are given only where an element's atoms differ by 0.05 e or more.", "A Bader charge is not an oxidation state: in a salt it's usually smaller, and in an alloy it also counts how the atoms share the space.", "Our own script averages the atoms' charges, and gives any maximum of the density on a bond between two like atoms of a non-metal or metalloid to those atoms.", "The remaining notes are on the crystal's structure and ground state.", "r²SCAN binds monovalent Cu in halides too weakly against divalent Cu and the metal, by 0.3 to 0.5 eV for each Cu atom in our tests against measurement. So it makes the real CuCl, CuBr and CuI unstable, and halides with less Cu too stable.", "r²SCAN puts Cu's and Ag's filled d levels too high, so such a compound's gap is typically 0.6 to 1.1 eV too narrow, and can close."], "values": {"mean_charges_e": {"Cu": 0.58, "S": -0.01, "Br": -0.55}, "charges_of_unlike_sites_e": {"S1": 0.04, "S2": -0.04}, "mean_basin_volumes_Å3": {"Cu": 14.0, "S": 22.4, "Br": 32.2}}, "structure": {"cell": {"a": 13.243, "b": 4.669, "c": 7.333}, "sites": [["Cu", "4g", 0.25, 0.3024, 0.25], ["S", "4h", 0, 0.3435, 0.2445], ["S", "8i", 0.1222, 0.43, 0.8602], ["Br", "4e", 0.3193, 0, 0]], "relaxed_in": "r²SCAN", "starting_structure": "a guess, made by putting other elements into another crystal's structure, and relaxing or resizing it with learned potentials"}, "ground_state": {"method": "r²SCAN", "program": "our DFT code", "energy_above_hull_meV_per_atom": 42, "magnetic_order": "none"}, "run_times": {"this_property": ["Our DFT code, r²SCAN single point with Bader charges (20 atoms, 120 k-points): 15 s on 16 vCPUs (Intel Xeon)."]}}